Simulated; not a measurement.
{"formula": "Er2Ge2O7", "space_group": "P4_12_12", "property": "refractive index and optical absorption", "method": {"name": "r²SCAN by independent particles, moved to HSE06's gap, without excitons, local fields, phonons or spin–orbit coupling", "program": "our DFT code", "known_error": "We have no test with 4f electrons held in the core, and in our tests on 54 other crystals with direct gaps over 1.2 eV, it missed the refractive index measured below the gap by 3% on average."}, "notes": ["The 4f electrons of Er are held in the core, so every transition from or to them is missing, and the real crystal can absorb light below these onsets.", "The remaining notes are on the crystal's structure and ground state.", "A real form can lie above another if it is made at high pressure or temperature. DFT can also misrank two forms, as r²SCAN puts rutile above anatase, and hcp Co above bcc.", "Er is calculated as trivalent, with its 4f electrons held in the core, so their moment and levels are left out. Its PAW file is pslibrary's, regenerated with an added f projector that was set by agreement with VASP.", "The gap in r²SCAN is usually too narrow, but the 4f levels that are left out, above all Pr's and Tb's, can really lie inside a wide gap, and make the real one narrower still."], "values": {"refractive_index_at_long_wavelengths": 1.82, "electronic_permittivity": 3.29, "refractive_index_at_589_nm": 1.84, "refractive_index_at_589_nm_by_polarisation": {"across c": 1.84, "along c": 1.82}, "birefringence_at_long_wavelengths": 0.019, "birefringence_at_589_nm": 0.019, "abbe_number": 54, "onset_of_direct_absorption_at_1_per_μm_eV": 5.81, "onset_above_band_gap_eV": 0.04, "onset_of_direct_absorption_at_10_per_μm_eV": 6.68, "direct_absorption_at_589_nm_per_μm": 0, "efficiency_of_an_ideal_solar_cell_0.5_μm_thick_by_direct_absorption_percent": 0.0}, "measured": ["Measured on Er2Ge2O7 (α): refractive index 1.89.", "Measured on Er2Ge2O7 (β): refractive index 1.938."], "structure": {"cell": {"a": 6.754, "c": 12.304}, "sites": [["Er", "8b", 0.1265, 0.3546, 0.1145], ["Ge", "8b", 0.1005, 0.151, 0.6315], ["O", "4a", 0.8041, 0.8041, 0], ["O", "8b", 0.0342, 0.0778, 0.872], ["O", "8b", 0.0645, 0.6623, 0.179], ["O", "8b", 0.1432, 0.3192, 0.2942]], "relaxed_in": "r²SCAN", "starting_structure": "a measured one from the Crystallography Open Database"}, "ground_state": {"method": "r²SCAN", "program": "our DFT code", "energy_above_hull_meV_per_atom": 16, "magnetic_order_without_4f_moments": "none"}, "notes_on_the_results": {"notes": ["Every transition is moved up by 1.14 eV, which makes the least direct gap 5.77 eV, as in HSE06. That is also its band gap.", "The transition across r²SCAN's least direct gap, at Γ, is allowed: its Kane energy 2|p|²/m is 1.66 eV, as a mean over polarisations (0.00 across c and 5.0 along c). Another strong transition lies only 0.04 eV higher, and isn't counted.", "The polarisations' onsets lie close together: their spread, from where one reaches 1 per μm to where all do, is 0.07 eV.", "Up to 13 eV, the mean ε₂, smoothed by 0.1 eV, has peaks of 4.5 at 10.1 eV and 4.2 at 11.6 eV.", "The onsets share the error of HSE06's gap. In our tests on crystals other than halides to which it gave 4 to 6 eV, HSE06 missed 14 measured band gaps by 0.4 eV on average, nearly always too narrow, and 28 edges of absorption by as much, either way.", "The remaining notes are on the crystal's structure and ground state.", "The crystal lies 16 meV per atom above another structure of this formula, one built by analogy with a form of Ho₂Ge₂O₇, in space group Fd-3m."]}, "run_times": {"this_property": ["Our DFT code, HSE06 single point with band energies (44 atoms, 8 k-points, bands at 3 k-points): 4.5 min on 16 vCPUs (AMD EPYC).", "Our DFT code, r²SCAN single point with independent-particle optics (44 atoms, 36 k-points, 18-point k-mesh for the optics, 348 bands, k·p interpolation between the k-points): 3.4 min on 4 vCPUs (AMD EPYC).", "Our DFT code, r²SCAN single point with independent-particle optics (44 atoms, 36 k-points, 1 k-point for the optics, 120 empty bands): 1.9 min on 4 vCPUs (AMD EPYC).", "Together these used 93 vCPU-minutes."]}}